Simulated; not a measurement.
{"formula": "Pb5GeSe6", "space_group": "C2/m", "property": "Bader charges", "method": {"name": "r²SCAN+rVV10, with Bader's analysis of the density", "program": "our DFT code", "known_error": "In our tests on over 100 crystals, our DFT code's and VASP's mean charges of an element differed by 0.01 e in the median, and by about 0.3 e at most, in perchlorates, where our DFT code's match a calculation with all the electrons."}, "notes": ["A Bader charge is not an oxidation state: in a salt it's usually smaller, and in an alloy it also counts how the atoms share the space.", "Our own script averages the atoms' charges, and gives any maximum of the density on a bond between two like atoms of a non-metal or metalloid to those atoms.", "The values leave out spin–orbit coupling.", "The remaining notes are on the crystal's structure and ground state.", "Without spin–orbit coupling, the gap in r²SCAN+rVV10 of a compound of Pb, Bi or Po can be far wider than the real one, as it is in PbTe and Bi₂Te₃.", "With spin–orbit coupling a gap in r²SCAN+rVV10 is usually too narrow, so it needn't be nearer the real one than the gap without."], "structure": {"cell": {"a": 7.43, "b": 12.835, "c": 7.415, "beta": 109.42}, "sites": [["Pb", "2a", 0, 0, 0], ["Pb", "4g", 0, 0.3315, 0], ["Pb", "4h", 0, 0.167, 0.5], ["Ge", "2d", 0, 0.5, 0.5], ["Se", "4i", 0.2645, 0, 0.7461], ["Se", "8j", 0.2376, 0.3416, 0.7383]], "relaxed_in": "r²SCAN+rVV10", "starting_structure": "a calculated one from the Alexandria database"}, "values": {"mean_charges_e": {"Pb": 0.93, "Ge": 0.75, "Se": -0.9}, "mean_basin_volumes_Å3": {"Pb": 25.5, "Ge": 19.5, "Se": 31.1}}, "ground_state": {"method": "r²SCAN+rVV10", "program": "our DFT code", "energy_above_hull_meV_per_atom": 33, "magnetic_order": "none"}, "run_times": {"this_property": ["Our DFT code, r²SCAN+rVV10 single point with Bader charges (12 atoms, 5×5×5 k-mesh): 20 s on 16 vCPUs (Intel Xeon)."]}}